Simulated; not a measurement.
{"defect": "a vacancy of P", "place": "1.9 Å into the InP from interface 2, the lower cation-terminated (001) face of InP under Al₂O₃", "stack": "Al₂O₃ on In-terminated InP(001)", "series": ["the P vacancy in a stack of Al₂O₃ on In-terminated InP(001), by its depth at interface 2, the lower cation-terminated (001) face of InP under Al₂O₃"], "model": "The clean cell has 262 atoms and is 11.8 × 11.8 Å in the plane. It repeats 19 Å of InP and 13 Å of amorphous Al₂O₃, with no vacuum. The cell is a periodic stack of 19 Å of InP(001), at its own r²SCAN lattice in the plane, and 13 Å of amorphous Al₂O₃, of about 3.2 g/cm³. The channel's two faces have 34 In–O and 2 In–H bonds. The film has just enough oxygen to close every shell. The learned potentials NEP89 and PET-MAD melted the film and cooled it over about 140 ps, with restraints that kept the faces' chosen bonds, the layers and a small dipole, and kept it from crystallising. It was chosen from several such quenches for a clean gap and a weak field in the channel, in r²SCAN, as Al₂O₃ on cation-terminated In₀.₅Ga₀.₅As(001), whose elements were then changed. r²SCAN made and undid 12 defects in it, to let it settle, and relaxed its atoms and its period. A real interface has many local structures, and this is only one model. The disorder of so small a cell leaves a built-in field of about 0.5 V/nm in the film, in HSE06, which shifts its levels with depth.", "method": "Plane-wave PAW DFT in our DFT code, with waves that fade out about a cutoff of 510 eV and end at 561, the one k-point (¼, ¼, ¼) and 0.01 eV of Gaussian smearing. The meta-GGA r²SCAN and the screened hybrid HSE06 each relaxed all the atoms, at a fixed lattice. The learned potential PET-MAD, which knows no charge, relaxed 74 starts near this site and proposed 32 forms. Rough neutral single points, and then the relaxed states' orbitals, suggested which charges could be stable with the Fermi level between about -1.3 and 2.9 eV on HSE06's scale below. No charge past ±4 was tried, nor past ±2 in a cell that differs from the clean one only by an O atom or an added H. r²SCAN relaxed the likeliest forms, and some that were built by rule, with the charge +3, +2, +1, 0, −1, −2, −3 or −4. In each charge that it held, it also relaxed any new form among the lowest two that another learned potential found from those forms and 32 or more distortions. That search had two rounds, whose starts and forms are counted together, repeats included. The second had more and other distortions, and handed up to twice as many forms to r²SCAN. In the end each charge's Gaussian was moved across the layers from the defect's centre, by its fitted dipole over that charge and by 4 Å at most. The dipole was fitted again there, and that correction is the one used unless it gave a lower energy. The forms were then ranked again. HSE06 relaxed the lowest of them and further starts, with the charge +3, +2, +1, 0, −1, −2 or −3. Each charge's lowest state was then solved again, in every functional, with a free spin and a search for lower electronic states. A charge counts only if it stays at the defect. Its periodic images are removed by this study's own solution of Komsa and Pasquarello's model, with a Gaussian charge and a fitted dipole between layers of calculated permittivity, lined up at the far atoms. As a check, HSE06 relaxed each state again in a cell of twice the area, without that search. A layer's band edges are calculated apart, in the same functional on a k-mesh, and lined up by the potential at its inner atoms. They are the bulk material's, and lack a thin layer's confinement, though a monolayer's are those of the lone sheet. A crystal's have r²SCAN's shift from spin–orbit coupling, which nothing else has, and a glass's lie in the tails of its bands. No energy has vibrations or temperature.", "known_errors": "Against 10 measured levels of dangling bonds at Si and SiC under SiO₂, HSE06 was 0.58 eV off on average (28% of the gap). That failed our check, as it did no better between like cases than predicting no change. On Si its +1/0 levels were on average 0.31 eV too low (28%), and its 0/−1 levels 0.13 eV too high (12%). On SiC those of a C adatom over a second-layer C, which may not be the measured centre, were 2.01 eV too high (62%). Against 46 measured levels of main-group defects in bulk crystals, placed in the middle of such stacks' channels, HSE06 gave a value for 43, and was 0.13 eV off on average (7% of the gap). That missed our marks, but beat predicting no change between like cases. Against 24 measured levels of transition metals placed likewise, HSE06 was 0.18 eV off on average (13% of the gap). That passed our check. Against 9 measured levels in insulators, which are less surely assigned, HSE06 gave a value for 7, and was 0.54 eV off on average (8% of the insulator's calculated gap), mostly too low. That missed our marks, but beat predicting no change between like cases. Against 36 measured valence offsets at insulators, HSE06 was 0.73 eV off on average (36% of their size), mostly too low. That missed our marks, but beat predicting no change between like cases. HSE06's isotropic hyperfine couplings were a median of 22% from 9 measured ones. That missed our marks, but beat predicting no change between like cases. This stack's HSE06 barrier for electrons from the valence edge of InP into amorphous Al₂O₃, as a mean over its interfaces, is 0.16 eV (4%) over the median of 2 laboratories' measurements, which span 0.6 eV. A 4×4 k-mesh moved r²SCAN's formation energies of seven defects by up to 0.03 eV (about 1%) in a stack on Si that is 12 Å wide, and a Si vacancy's by 0.18 eV (about 5%) in one of 11 Å. The search for forms had one round unless the method says two, and it can miss a lower one, above all in a glass. After one round, a harder search put some charge over 0.1 eV lower in r²SCAN in 18 of 70 random defects, by 0.55 eV on average (19% of those formation energies) and up to 1.3. After two, a third round did so in 8 of 50 others, by 0.47 eV on average (23% of those formation energies) and up to 1.0. A state with fewer than two unpaired electrons had our DFT code's light search for lower electronic states, and its standard one lowered none of 180 such states. In 139 defects, VASP's r²SCAN levels on the same structures differed by 0.02 eV on average (0.8% of the first layer's HSE06 gap).", "notes": ["In HSE06's charge +3, +2 and +1 a neighbouring O has moved into the vacant site and left its own, which makes another defect. So a level between such a charge and another joins two different defects.", "In HSE06 these atoms have left their sites in the clean stack, by up to 4.4 Å: in charge +1 and 0, O128. The energies and levels of such a charge include that rearrangement.", "In charge +2 the atoms ended in different forms in HSE06 and r²SCAN, so part of their difference is one of structure.", "In HSE06's charge +3, +2, +1 and 0 the stack has rebonded well beyond the defect, and an atom over 5 Å away has moved by over 1 Å. Its energy and levels include that rearrangement.", "A cell of twice the area moves HSE06's energy of charge +3 by -0.23 eV and +2 by -0.22 eV, so the values aren't converged to better than that.", "At a level outside the gap of InP, one of the two charges would in time give its carrier to those bands. It stays at the defect here, since this thin cell's gap is wider or its own atoms hold it."], "conventions": "Edges, levels and orbitals count from each functional's own valence edge of InP, where that layer comes nearest to the defect. A formation energy has the Fermi level there, and exchanges atoms with black P. A solid element has its r²SCAN structure, a dense k-mesh, and no spin unless it's Cr, Mn, Fe, Co or Ni. Atoms keep their numbers in the clean stack. The near atoms' places count from the defect's centre, with z across the layers. Each is at its periodic image nearest that, so a bond may cross the cell's edge. An IAO charge is an atom's charge in our DFT code's intrinsic atomic orbitals. A distortion includes any shift of whole layers against each other, which so small a cell can exaggerate.", "the_site_in_the_clean_stack_in_HSE06": {"atoms": [{"atom": "P14", "bonds_angstrom": ["In 2.556", "In 2.565", "In 2.575", "In 2.583"], "bond_angles_degrees": [105.1, 106.3, 107.3, 107.5, 115.3, 115.6], "iao_charge": -0.34}], "distances_between_its_neighbours_angstrom": [4.07, 4.11, 4.15, 4.16, 4.34, 4.35]}, "band_edges_eV": {"HSE06": {"InP": {"valence": 0.0, "conduction": 1.32}, "amorphous Al₂O₃": {"valence": -1.29, "conduction": 4.14}}, "HISS": {"InP": {"valence": 0.0, "conduction": 1.7}, "amorphous Al₂O₃": {"valence": -1.74, "conduction": 4.77}}, "TASK": {"InP": {"valence": 0.0, "conduction": 1.78}, "amorphous Al₂O₃": {"valence": -0.82, "conduction": 5.29}}, "r²SCAN": {"InP": {"valence": 0.0, "conduction": 1.0}, "amorphous Al₂O₃": {"valence": -0.75, "conduction": 3.63}}, "G₀W₀ from HSE06, in the bulk crystal, on HSE06's scale, with no like correction to the defect's levels": {"known_error": "G₀W₀'s edges aren't shown to be better than the hybrids'. It has no vertex terms or vibrations, its gap of Si is 1.41 eV, or 26% over the 1.12 measured at room temperature, and a start from r²SCAN made seven crystals' gaps 6 to 15% narrower.", "InP": {"valence": -0.57, "conduction": 0.9}}}, "lowest held charges as the Fermi level rises through the gap of InP": {"HSE06": ["+3", "+1"], "HISS": ["+3", "+1"], "TASK": ["+3", "+1", "0"], "r²SCAN": ["+3", "+1"]}, "charge_transition_levels": [{"charges": "+3/+2", "eV": {"HSE06": 1.03, "HISS": 1.21, "TASK": 0.93, "r²SCAN": 0.67}, "against InP": {"in the gap": ["HSE06", "HISS", "TASK", "r²SCAN"]}, "in_HSE06": {"both_charges_can_be_the_lowest": false, "mass_weighted_distortion_angstrom_root_u": 5.0, "that without the shift of the whole InP against the rest": 4.5, "note": "The two charges differ in their bonds, so the distortion and any relaxation energy include that rebonding, which may have a barrier.", "from the edges of InP, eV": {"over_valence": 1.03, "under_conduction": 0.29}, "from the edges of amorphous Al₂O₃, eV": {"over_valence": 2.32, "under_conduction": 3.12}, "at the fixed atoms of charge +2": {"vertical_level_eV": 0.29, "relaxation_energy_eV": 0.74}, "eV in a cell of twice the area": 1.04}}, {"charges": "+3/+1", "eV": {"HSE06": 0.85, "HISS": 1.09, "TASK": 0.64, "r²SCAN": 0.54}, "against InP": {"in the gap": ["HSE06", "HISS", "TASK", "r²SCAN"]}, "in_HSE06": {"both_charges_can_be_the_lowest": true, "mass_weighted_distortion_angstrom_root_u": 18.7, "note": "The two charges differ in their bonds, so the distortion and any relaxation energy include that rebonding, which may have a barrier.", "from the edges of InP, eV": {"over_valence": 0.85, "under_conduction": 0.47}, "from the edges of amorphous Al₂O₃, eV": {"over_valence": 2.15, "under_conduction": 3.29}, "eV in a cell of twice the area": 0.91}}, {"charges": "+2/+1", "eV": {"HSE06": 0.68, "HISS": 0.97, "TASK": 0.34, "r²SCAN": 0.4}, "against InP": {"in the gap": ["HSE06", "HISS", "TASK", "r²SCAN"]}, "in_HSE06": {"both_charges_can_be_the_lowest": false, "mass_weighted_distortion_angstrom_root_u": 17.8, "note": "The two charges differ in their bonds, so the distortion and any relaxation energy include that rebonding, which may have a barrier.", "from the edges of InP, eV": {"over_valence": 0.68, "under_conduction": 0.64}, "from the edges of amorphous Al₂O₃, eV": {"over_valence": 1.97, "under_conduction": 3.46}, "eV in a cell of twice the area": 0.78}}, {"charges": "+1/0", "eV": {"HSE06": 1.55, "HISS": 1.76, "TASK": 1.57, "r²SCAN": 1.28}, "against InP": {"over the conduction edge": ["HSE06", "HISS", "r²SCAN"], "in the gap": ["TASK"]}, "in_HSE06": {"both_charges_can_be_the_lowest": true, "mass_weighted_distortion_angstrom_root_u": 3.2, "from the edges of InP, eV": {"over_valence": 1.55, "under_conduction": -0.23}, "from the edges of amorphous Al₂O₃, eV": {"over_valence": 2.84, "under_conduction": 2.6}, "at the fixed atoms of charge 0": {"vertical_level_eV": 1.39, "relaxation_energy_eV": 0.16}, "eV in a cell of twice the area": 1.64}}, {"charges": "0/−1", "eV": {"HSE06": 1.97, "HISS": 2.14, "TASK": 2.13, "r²SCAN": 1.76}, "against InP": {"over the conduction edge": ["HSE06", "HISS", "TASK", "r²SCAN"]}, "in_HSE06": {"both_charges_can_be_the_lowest": false, "mass_weighted_distortion_angstrom_root_u": 32.2, "note": "The two charges differ in their bonds, so the distortion and any relaxation energy include that rebonding, which may have a barrier.", "from the edges of InP, eV": {"over_valence": 1.97, "under_conduction": -0.65}, "from the edges of amorphous Al₂O₃, eV": {"over_valence": 3.26, "under_conduction": 2.18}, "at the fixed atoms of charge −1": {"vertical_level_eV": 0.93, "relaxation_energy_eV": 1.04}, "eV in a cell of twice the area": 1.9}}, {"charges": "0/−3", "eV": {"HSE06": 1.82, "HISS": 2.07, "TASK": 1.8, "r²SCAN": 1.53}, "against InP": {"over the conduction edge": ["HSE06", "HISS", "TASK", "r²SCAN"]}, "in_HSE06": {"both_charges_can_be_the_lowest": true, "mass_weighted_distortion_angstrom_root_u": 27.6, "note": "The two charges differ in their bonds, so the distortion and any relaxation energy include that rebonding, which may have a barrier.", "from the edges of InP, eV": {"over_valence": 1.82, "under_conduction": -0.5}, "from the edges of amorphous Al₂O₃, eV": {"over_valence": 3.11, "under_conduction": 2.33}, "eV in a cell of twice the area": 1.84}}, {"charges": "−1/−2", "eV": {"HSE06": 1.72, "HISS": 2.04, "TASK": 1.54, "r²SCAN": 1.36}, "against InP": {"over the conduction edge": ["HSE06", "HISS", "r²SCAN"], "in the gap": ["TASK"]}, "in_HSE06": {"both_charges_can_be_the_lowest": false, "mass_weighted_distortion_angstrom_root_u": 18.9, "note": "The two charges differ in their bonds, so the distortion and any relaxation energy include that rebonding, which may have a barrier.", "from the edges of InP, eV": {"over_valence": 1.72, "under_conduction": -0.4}, "from the edges of amorphous Al₂O₃, eV": {"over_valence": 3.01, "under_conduction": 2.42}, "at the fixed atoms of charge −2": {"vertical_level_eV": 1.31, "relaxation_energy_eV": 0.41}, "eV in a cell of twice the area": 1.87}}, {"charges": "−2/−3", "eV": {"HSE06": 1.77, "HISS": 2.05, "TASK": 1.72, "r²SCAN": 1.47}, "against InP": {"over the conduction edge": ["HSE06", "HISS", "r²SCAN"], "in the gap": ["TASK"]}, "in_HSE06": {"both_charges_can_be_the_lowest": false, "mass_weighted_distortion_angstrom_root_u": 6.4, "note": "The two charges differ in their bonds, so the distortion and any relaxation energy include that rebonding, which may have a barrier.", "from the edges of InP, eV": {"over_valence": 1.77, "under_conduction": -0.44}, "from the edges of amorphous Al₂O₃, eV": {"over_valence": 3.06, "under_conduction": 2.38}, "at the fixed atoms of charge −3": {"vertical_level_eV": 1.37, "relaxation_energy_eV": 0.4}, "eV in a cell of twice the area": 1.76}}], "U = E(q+1) + E(q−1) − 2E(q), in eV, by q": {"+2": {"HSE06": -0.35, "HISS": -0.24, "r²SCAN": -0.27}, "+1": {"HSE06": 0.87, "HISS": 0.78, "TASK": 1.23, "r²SCAN": 0.88}, "0": {"HSE06": 0.42, "HISS": 0.38, "TASK": 0.56, "r²SCAN": 0.48}, "−1": {"HISS": -0.1, "r²SCAN": -0.4}, "−2": {"HSE06": 0.05, "HISS": 0.01, "TASK": 0.18, "r²SCAN": 0.11}}, "charge_states": [{"charge": "+3", "formation_energy_eV": {"HSE06": -1.4, "HISS": -1.63}, "in_HSE06": {"net_spin_moment_mu_B": 0, "atoms": [{"atom": "In3", "bonds_angstrom": {"O118": 2.017, "O128": 2.133, "O123": 2.311, "P11": 2.529}, "bond_angles_degrees": [96.8, 97.0, 101.2, 112.9, 118.0, 130.9], "iao_charge": 1.05, "iao_charge_in_the_clean_stack": 0.9}, {"atom": "In24", "bonds_angstrom": {"O128": 2.157, "P32": 2.536, "P29": 2.545, "P15": 2.568}, "bond_angles_degrees": [100.3, 105.1, 110.7, 111.2, 111.7, 118.0], "iao_charge": 0.56, "iao_charge_in_the_clean_stack": 0.31}, {"atom": "In6", "bonds_angstrom": {"O117": 2.135, "O126": 2.164, "O165": 2.177, "P13": 2.496}, "bond_angles_degrees": [76.8, 89.2, 108.5, 118.4, 119.9, 138.5], "iao_charge": 1.06, "iao_charge_in_the_clean_stack": 0.84}, {"atom": "In17", "bonds_angstrom": {"O128": 2.191, "P30": 2.552, "P25": 2.554, "P9": 2.587}, "bond_angles_degrees": [99.1, 104.6, 104.9, 109.2, 117.3, 120.9], "iao_charge": 0.58, "iao_charge_in_the_clean_stack": 0.34}, {"atom": "In1", "bonds_angstrom": {"O119": 2.05, "O251": 2.165, "P16": 2.55, "P9": 2.555}, "bond_angles_degrees": [80.4, 99.4, 106.4, 107.6, 108.4, 148.5], "iao_charge": 0.88, "iao_charge_in_the_clean_stack": 0.93}, {"atom": "O121", "bonds_angstrom": {"Al258": 1.792, "Al197": 1.795, "In2": 2.267}, "bond_angles_degrees": [102.8, 108.2, 127.7], "iao_charge": -0.86, "iao_charge_in_the_clean_stack": -0.89}, {"atom": "In2", "bonds_angstrom": {"H122": 1.915, "O121": 2.267, "P9": 2.486, "P10": 2.634}, "bond_angles_degrees": [89.1, 91.6, 92.5, 104.5, 116.3, 152.3], "iao_charge": 0.7, "iao_charge_in_the_clean_stack": 0.62}, {"atom": "O118", "bonds_angstrom": {"Al197": 1.748, "In3": 2.017}, "bond_angles_degrees": [133.0], "iao_charge": -0.88, "iao_charge_in_the_clean_stack": -0.88}], "distances_across_the_defect_angstrom": {"In3–In17": 3.64, "In24–In17": 3.68, "In3–In24": 3.76, "In3–In6": 4.88, "In6–In17": 5.07, "In24–In6": 5.29}, "new_bonds_angstrom": {"In2–O121": 2.27, "In3–O118": 2.02, "In5–H122": 2.07, "In6–O165": 2.18, "In8–O175": 2.07, "In17–O128": 2.19, "In24–O128": 2.16, "Al220–O228": 1.92}, "broken_bonds_angstrom": {"In1–O121": 2.95, "In2–O118": 2.58, "In8–O128": 4.88, "O128–Al140": 5.31, "O175–Al221": 3.01}, "largest_move_of_a_host_atom_angstrom": {"within 5 Å": 3.95, "beyond": 1.36}, "localised_orbitals": [{"eV": 1.3, "spin": "both", "filling": 0.0, "share_on_the_near_atoms": 0.57, "largest_shares": {"In3": 0.15, "O128": 0.07, "P11": 0.06, "In17": 0.05}}], "near_atoms_angstrom": {"O128": [0.29, 0.2, 0.44], "In3": [1.39, 1.14, -1.14], "In24": [-1.21, 1.25, 1.58], "In17": [1.38, -1.37, 1.51], "O118": [2.2, -0.53, -1.91], "In6": [-1.86, -2.32, -2.27], "O117": [-2.55, -0.35, -2.73], "P15": [-2.83, 2.54, 0.06], "O123": [0.68, 2.05, -3.14], "Al197": [1.63, -1.7, -3.08], "O126": [0.2, -2.81, -2.67], "P11": [2.89, 2.7, 0.18], "P29": [-2.86, -0.14, 2.93], "P32": [0.08, 2.82, 3.09], "P30": [0.01, -2.95, 2.97], "P9": [2.8, -3.11, 0.23], "P13": [-2.92, -3.04], "P25": [3.05, -0.11, 2.97], "In7": [-3.9, 0.9, -1.64], "In2": [4.3, -1.91, -1.35], "O121": [3.09, -2.74, -3.08], "In1": [1.81, -4.81, -1.41], "O165": [-2.28, -2.42, -4.41], "P16": [0.19, 5.82, 0.16], "P10": [-5.88, -0.14, -0.29], "O251": [1.25, -5.31, -3.44], "H122": [5.73, -3.15, -1.69], "Al258": [4.21, -3.06, -4.44], "O119": [3.33, 5.7, -1.87]}}, "change of HSE06's formation energy in a cell of twice the area, eV": -0.23, "higher_forms_without_the_electronic_search": {"r²SCAN": [{"eV_higher": 0.08, "net_spin_moment_mu_B": 0, "new_bonds_angstrom": {"In2–O121": 2.25, "In5–H122": 1.96, "In6–O128": 2.17, "In8–O175": 2.06, "In24–O128": 2.24, "O165–Al213": 2.08, "Al220–O228": 1.93}, "broken_bonds_angstrom": {"In1–O121": 2.87, "In8–O128": 4.65, "O128–Al140": 4.73, "O175–Al221": 3.0}}, {"eV_higher": 0.37, "net_spin_moment_mu_B": 0, "new_bonds_angstrom": {"In2–O121": 2.24, "In5–H122": 1.98, "In6–O118": 2.34, "In6–O128": 2.19, "In8–O175": 2.06, "In24–O128": 2.13, "O165–Al213": 2.12, "Al220–O228": 1.91}, "broken_bonds_angstrom": {"In1–O121": 3.07, "In2–O118": 3.53, "In8–O128": 4.26, "O128–Al140": 4.67, "O175–Al221": 3.02}}, {"eV_higher": 1.25, "net_spin_moment_mu_B": 0, "new_bonds_angstrom": {"In2–O121": 2.19, "In5–H122": 2.04, "In6–O165": 2.13, "In8–O175": 2.31, "Al220–O228": 1.98}, "broken_bonds_angstrom": {"In1–O121": 3.26, "In2–O118": 3.36}}, {"eV_higher": 1.64, "net_spin_moment_mu_B": 0, "new_bonds_angstrom": {"In6–O165": 2.12, "In8–O175": 2.31, "Al220–O228": 1.97}}]}}, {"charge": "+2", "formation_energy_eV": {"HSE06": -0.37, "HISS": -0.42, "r²SCAN": 0.09}, "in_HSE06": {"net_spin_moment_mu_B": 1, "atoms": [{"atom": "In3", "bonds_angstrom": {"O118": 2.094, "O128": 2.199, "P11": 2.656}, "bond_angles_degrees": [95.7, 102.7, 105.9], "iao_charge": 0.77, "iao_charge_in_the_clean_stack": 0.9}, {"atom": "In24", "bonds_angstrom": {"O128": 2.112, "P29": 2.547, "P32": 2.547, "P15": 2.594}, "bond_angles_degrees": [100.1, 106.0, 109.4, 111.0, 113.1, 117.2], "iao_charge": 0.55, "iao_charge_in_the_clean_stack": 0.31}, {"atom": "In6", "bonds_angstrom": {"O117": 2.131, "O126": 2.158, "O165": 2.197, "P13": 2.5}, "bond_angles_degrees": [76.3, 88.6, 109.5, 118.6, 119.8, 138.3], "iao_charge": 1.05, "iao_charge_in_the_clean_stack": 0.84}, {"atom": "In17", "bonds_angstrom": {"O128": 2.107, "P30": 2.536, "P25": 2.56, "P9": 2.581}, "bond_angles_degrees": [101.3, 104.4, 105.4, 112.1, 112.9, 120.6], "iao_charge": 0.58, "iao_charge_in_the_clean_stack": 0.34}, {"atom": "In1", "bonds_angstrom": {"O119": 2.045, "O251": 2.18, "P16": 2.543, "P9": 2.557}, "bond_angles_degrees": [80.8, 99.9, 105.6, 108.8, 108.8, 146.8], "iao_charge": 0.87, "iao_charge_in_the_clean_stack": 0.93}, {"atom": "O121", "bonds_angstrom": {"Al258": 1.785, "Al197": 1.797, "In2": 2.265}, "bond_angles_degrees": [99.4, 110.2, 129.3], "iao_charge": -0.87, "iao_charge_in_the_clean_stack": -0.89}, {"atom": "O123", "bonds_angstrom": {"Al225": 1.757, "Al140": 1.766}, "bond_angles_degrees": [115.0], "iao_charge": -0.9, "iao_charge_in_the_clean_stack": -0.87}, {"atom": "In8", "bonds_angstrom": {"O120": 2.058, "O175": 2.074, "P16": 2.483, "P15": 2.491}, "bond_angles_degrees": [76.0, 104.3, 110.2, 110.9, 117.0, 125.9], "iao_charge": 0.77, "iao_charge_in_the_clean_stack": 0.82}], "distances_across_the_defect_angstrom": {"In3–In24": 3.53, "In3–In17": 3.71, "In24–In17": 3.73, "In3–In6": 4.66, "In6–In17": 5.12, "In24–In6": 5.23}, "new_bonds_angstrom": {"In2–O121": 2.26, "In3–O118": 2.09, "In5–H122": 2.06, "In6–O165": 2.2, "In8–O175": 2.07, "In17–O128": 2.11, "In24–O128": 2.11, "Al220–O228": 1.94}, "broken_bonds_angstrom": {"In1–O121": 3.02, "In3–O123": 2.53, "In8–O128": 5.09, "O128–Al140": 5.66, "O175–Al221": 3.0}, "largest_move_of_a_host_atom_angstrom": {"within 5 Å": 4.24, "beyond": 1.39}, "hirshfeld_spins": {"In3": 0.39, "P11": 0.09, "O128": 0.07, "O123": 0.06}, "hyperfine_couplings_MHz": [{"atom": "In3", "isotope": "In-115", "isotropic": 6344.6, "principal_values": [6281.8, 6287.9, 6464.1]}, {"atom": "P11", "isotope": "P-31", "isotropic": 497.5, "principal_values": [471.5, 473.8, 547.1]}, {"atom": "In17", "isotope": "In-115", "isotropic": 169.0, "principal_values": [159.0, 160.5, 187.5]}, {"atom": "O128", "isotope": "O-17", "isotropic": -129.5, "principal_values": [-149.9, -119.6, -119.0]}], "localised_orbitals": [{"eV": 0.47, "spin": "up", "filling": 1.0, "share_on_the_near_atoms": 0.75, "largest_shares": {"In3": 0.34, "P11": 0.1, "O128": 0.09, "O123": 0.07}}, {"eV": 1.45, "spin": "down", "filling": 0.0, "largest_shares": {"In3": 0.21, "O128": 0.07, "P11": 0.06, "O123": 0.04}}], "included_correction_for_periodic_images_eV": 0.3, "near_atoms_angstrom": {"O128": [0.24, -0.02, 0.64], "In3": [1.13, 1.08, -1.05], "In24": [-1.21, 1.18, 1.6], "In17": [1.4, -1.48, 1.61], "O118": [2.2, -0.55, -1.82], "In6": [-1.86, -2.29, -2.25], "O117": [-2.57, -0.34, -2.73], "P15": [-2.83, 2.52, 0.09], "Al197": [1.63, -1.65, -3.04], "O126": [0.2, -2.78, -2.68], "P11": [2.92, 2.64, 0.14], "O123": [0.7, 2.17, -3.29], "P29": [-2.88, -0.17, 2.97], "P32": [0.09, 2.79, 3.09], "P13": [-2.9, -3.05, -0.11], "P9": [2.81, -3.16], "P25": [3.08, -0.14, 3.0], "P30": [0.01, -3.05, 3.04], "In7": [-3.91, 0.92, -1.63], "In2": [4.22, -1.84, -1.32], "In8": [-1.63, 4.46, -0.91], "Al225": [1.42, 1.18, -4.54], "Al140": [-0.51, 3.33, -3.86], "O121": [3.09, -2.71, -3.08], "In1": [1.8, -4.85, -1.38], "O165": [-2.28, -2.4, -4.41], "O175": [-1.43, 4.48, -2.97], "P16": [0.19, 5.76, 0.17], "O251": [1.25, -5.29, -3.44], "O120": [-2.98, -5.92, -1.53], "Al258": [4.21, -3.04, -4.43], "O119": [3.33, 5.69, -1.86]}}, "change of HSE06's formation energy in a cell of twice the area, eV": -0.22, "higher_forms_without_the_electronic_search": {"HSE06": [{"eV_higher": 0.04, "net_spin_moment_mu_B": 1, "new_bonds_angstrom": {"In2–O121": 2.23, "In3–O118": 2.08, "In5–H122": 1.99, "In6–O128": 2.22, "In8–O175": 2.05, "In17–O128": 2.29, "In24–O128": 2.31, "O165–Al213": 2.11, "Al220–O228": 1.93}, "broken_bonds_angstrom": {"In1–O121": 2.99, "In8–O128": 5.2, "O128–Al140": 5.43, "O175–Al221": 3.0}}], "r²SCAN": [{"eV_higher": 0.07, "net_spin_moment_mu_B": 1, "new_bonds_angstrom": {"In2–O121": 2.29, "In5–H122": 2.03, "In6–O165": 2.21, "In8–O175": 2.08, "In17–O128": 2.11, "In24–O128": 2.12, "Al220–O228": 1.94}, "broken_bonds_angstrom": {"In1–O121": 2.91, "In8–O128": 5.1, "O128–Al140": 5.62, "O175–Al221": 2.99}}, {"eV_higher": 0.14, "net_spin_moment_mu_B": 1, "new_bonds_angstrom": {"In2–O121": 2.26, "In5–H122": 2.03, "In6–O118": 2.26, "In6–O128": 2.26, "In8–O175": 2.06, "In17–O128": 2.2, "In24–O128": 2.16, "O165–Al213": 2.18, "Al220–O228": 1.91}, "broken_bonds_angstrom": {"In1–O121": 3.1, "In2–O118": 3.73, "In3–O128": 2.6, "In8–O128": 5.09, "O128–Al140": 5.68, "O175–Al221": 3.0}}, {"eV_higher": 0.39, "net_spin_moment_mu_B": 1, "new_bonds_angstrom": {"In2–O121": 2.26, "In5–H122": 1.99, "In6–O118": 2.4, "In6–O128": 2.17, "In8–O175": 2.07, "In24–O128": 2.13, "O165–Al213": 2.11, "Al220–O228": 1.92}, "broken_bonds_angstrom": {"In1–O121": 3.06, "In2–O118": 3.49, "In8–O128": 4.06, "O128–Al140": 4.46, "O175–Al221": 3.01}}, {"eV_higher": 0.98, "net_spin_moment_mu_B": 1, "new_bonds_angstrom": {"In2–O121": 2.21, "In5–H122": 2.06, "In6–O165": 2.15, "In8–O175": 2.37, "Al220–O228": 1.99}, "broken_bonds_angstrom": {"In1–O121": 3.24, "In2–O118": 3.35}}, {"eV_higher": 1.36, "net_spin_moment_mu_B": 1, "new_bonds_angstrom": {"In6–O165": 2.14, "In8–O175": 2.39, "Al220–O228": 1.98}}]}}, {"charge": "+1", "formation_energy_eV": {"HSE06": 0.31, "HISS": 0.56, "r²SCAN": 0.49}, "in_HSE06": {"net_spin_moment_mu_B": 0, "atoms": [{"atom": "In3", "bonds_angstrom": {"O118": 2.103, "O128": 2.205, "P11": 2.771, "In6": 2.981}, "bond_angles_degrees": [71.0, 89.0, 90.5, 100.1, 110.3, 161.4], "iao_charge": 0.79, "iao_charge_in_the_clean_stack": 0.9}, {"atom": "In24", "bonds_angstrom": {"O128": 2.122, "P32": 2.532, "P29": 2.54, "P15": 2.607}, "bond_angles_degrees": [100.7, 101.2, 110.1, 113.5, 113.7, 118.2], "iao_charge": 0.54, "iao_charge_in_the_clean_stack": 0.31}, {"atom": "In6", "bonds_angstrom": {"O117": 2.151, "O126": 2.306, "P13": 2.67, "In3": 2.981}, "bond_angles_degrees": [93.6, 95.9, 103.7, 106.9, 115.0, 142.2], "iao_charge": 0.64, "iao_charge_in_the_clean_stack": 0.84}, {"atom": "In17", "bonds_angstrom": {"O128": 2.118, "P30": 2.528, "P25": 2.533, "P9": 2.593}, "bond_angles_degrees": [99.1, 102.3, 107.8, 112.0, 115.7, 120.6], "iao_charge": 0.55, "iao_charge_in_the_clean_stack": 0.34}, {"atom": "In1", "bonds_angstrom": {"O119": 2.083, "O251": 2.134, "P9": 2.588, "P16": 2.609}, "bond_angles_degrees": [83.5, 95.3, 102.5, 104.3, 106.0, 155.3], "iao_charge": 0.91, "iao_charge_in_the_clean_stack": 0.93}, {"atom": "O121", "bonds_angstrom": {"Al258": 1.775, "Al197": 1.79, "In2": 2.344}, "bond_angles_degrees": [96.0, 110.4, 124.6], "iao_charge": -0.87, "iao_charge_in_the_clean_stack": -0.89}, {"atom": "O123", "bonds_angstrom": {"Al225": 1.771, "Al140": 1.783}, "bond_angles_degrees": [112.8], "iao_charge": -0.9, "iao_charge_in_the_clean_stack": -0.87}, {"atom": "In8", "bonds_angstrom": {"O120": 2.055, "O175": 2.065, "P16": 2.483, "P15": 2.515}, "bond_angles_degrees": [76.6, 103.9, 110.9, 110.9, 113.1, 128.6], "iao_charge": 0.76, "iao_charge_in_the_clean_stack": 0.82}], "distances_across_the_defect_angstrom": {"In3–In6": 2.98, "In3–In24": 3.65, "In3–In17": 3.67, "In24–In17": 3.82, "In24–In6": 4.06, "In6–In17": 4.13}, "new_bonds_angstrom": {"In2–O121": 2.34, "In3–In6": 2.98, "In3–O118": 2.1, "In5–H122": 2.04, "In8–O175": 2.06, "In17–O128": 2.12, "In24–O128": 2.12, "Al220–O228": 1.95}, "broken_bonds_angstrom": {"In1–O121": 2.75, "In3–O123": 2.5, "In8–O128": 5.16, "O128–Al140": 5.72, "O175–Al221": 2.99}, "largest_move_of_a_host_atom_angstrom": {"within 5 Å": 4.29, "beyond": 1.33}, "localised_orbitals": [{"eV": -0.32, "spin": "both", "filling": 1.0, "share_on_the_near_atoms": 0.7, "largest_shares": {"In6": 0.18, "In3": 0.12, "O128": 0.11, "P13": 0.08}}, {"eV": 1.67, "spin": "both", "filling": 0.0, "share_on_the_near_atoms": 0.53, "largest_shares": {"In3": 0.16, "In6": 0.1, "P11": 0.06, "In4": 0.05}}], "included_correction_for_periodic_images_eV": 0.07, "near_atoms_angstrom": {"O128": [0.37, 0.11, 0.85], "In3": [1.06, 0.79, -1.13], "In6": [-1.08, -1.26, -1.5], "In24": [-1.2, 1.25, 1.69], "In17": [1.49, -1.46, 1.73], "O118": [2.45, -0.57, -1.93], "O126": [0.33, -2.74, -2.58], "P15": [-2.78, 2.55, 0.08], "O117": [-2.59, -0.37, -2.74], "P11": [2.78, 2.6, 0.06], "O123": [0.68, 2.11, -3.22], "P13": [-2.74, -2.84], "Al197": [1.75, -1.71, -3.11], "P29": [-2.87, -0.14, 3.01], "P9": [2.85, -3.11, 0.26], "P32": [0.11, 2.88, 3.12], "P30": [0.03, -3.02, 3.08], "In7": [-3.9, 0.9, -1.65], "P25": [3.14, -0.08, 3.06], "In2": [4.27, -1.78, -1.32], "Al225": [1.42, 1.16, -4.52], "In8": [-1.6, 4.55, -0.87], "Al140": [-0.51, 3.29, -3.83], "In1": [1.79, -4.66, -1.53], "O121": [3.13, -2.83, -3.08], "O175": [-1.46, 4.42, -2.93], "P16": [0.23, 5.9, 0.14], "O251": [1.1, -5.18, -3.48], "O120": [-2.94, -5.85, -1.53], "O119": [3.26, 5.74, -1.92], "Al258": [4.23, -3.11, -4.45]}}, "change of HSE06's formation energy in a cell of twice the area, eV": -0.12, "higher_forms_without_the_electronic_search": {"HSE06": [{"eV_higher": 0.06, "net_spin_moment_mu_B": 0, "new_bonds_angstrom": {"In2–O121": 2.26, "In3–O118": 2.18, "In5–H122": 2.08, "In6–O118": 2.19, "In6–O128": 2.21, "In8–O175": 2.07, "In17–O128": 2.12, "In24–O128": 2.14, "Al220–O228": 1.92}, "broken_bonds_angstrom": {"In1–O121": 3.22, "In2–O118": 3.87, "In3–O128": 2.95, "In8–O128": 5.31, "O128–Al140": 6.01, "O175–Al221": 3.0}}], "r²SCAN": [{"eV_higher": 0.11, "net_spin_moment_mu_B": 0, "new_bonds_angstrom": {"In2–O121": 2.27, "In5–H122": 2.06, "In6–O118": 2.21, "In6–O128": 2.2, "In8–O175": 2.08, "In17–O128": 2.13, "In24–O128": 2.14, "O165–Al213": 2.25, "Al220–O228": 1.92}, "broken_bonds_angstrom": {"In1–O121": 3.16, "In2–O118": 3.84, "In3–O128": 2.94, "In8–O128": 5.31, "O128–Al140": 6.0, "O175–Al221": 2.99}}, {"eV_higher": 0.24, "net_spin_moment_mu_B": 0, "new_bonds_angstrom": {"In2–O121": 2.32, "In5–H122": 2.01, "In6–O128": 2.09, "In8–O175": 2.08, "In17–In24": 3.09, "In24–O128": 2.3, "O165–Al213": 2.16, "Al220–O228": 1.94}, "broken_bonds_angstrom": {"In1–O121": 2.79, "In8–O128": 4.35, "O128–Al140": 4.26, "O175–Al221": 2.99}}, {"eV_higher": 0.29, "net_spin_moment_mu_B": 0, "new_bonds_angstrom": {"In2–O121": 2.26, "In5–H122": 1.99, "In6–In17": 3.13, "In6–O128": 2.22, "In8–O175": 2.08, "In24–O128": 2.17, "O165–Al213": 2.06, "Al220–O228": 1.94}, "broken_bonds_angstrom": {"In1–O121": 2.9, "In2–O118": 2.5, "In8–O128": 4.03, "O128–Al140": 4.23, "O175–Al221": 2.99}}, {"eV_higher": 0.53, "net_spin_moment_mu_B": 0, "new_bonds_angstrom": {"In2–O121": 2.23, "In5–H122": 2.08, "In6–O165": 2.16, "In8–O175": 2.46, "In17–In24": 3.1, "Al220–O228": 2.0}, "broken_bonds_angstrom": {"In1–O121": 3.22, "In2–O118": 3.34}}, {"eV_higher": 0.9, "net_spin_moment_mu_B": 0, "new_bonds_angstrom": {"In6–O165": 2.15, "In8–O175": 2.49, "In17–In24": 3.15, "Al220–O228": 2.0}}, {"eV_higher": 1.08, "net_spin_moment_mu_B": 0, "new_bonds_angstrom": {"In3–In24": 3.13, "In6–O165": 2.16}}, {"eV_higher": 1.59, "net_spin_moment_mu_B": 0, "new_bonds_angstrom": {"In8–O175": 2.33, "O165–Al213": 2.07, "Al220–O228": 2.01}}, {"eV_higher": 2.1, "net_spin_moment_mu_B": 0, "new_bonds_angstrom": {"In3–P15": 2.58, "In6–P15": 2.59, "O165–Al213": 2.16}, "broken_bonds_angstrom": {"In8–P15": 3.99, "P15–In23": 4.99}}]}}, {"charge": "0", "formation_energy_eV": {"HSE06": 1.86, "HISS": 2.31, "r²SCAN": 1.77}, "in_HSE06": {"net_spin_moment_mu_B": 1, "atoms": [{"atom": "In3", "bonds_angstrom": {"O118": 2.173, "O128": 2.256, "P11": 2.812, "In6": 3.006}, "bond_angles_degrees": [71.3, 87.5, 93.4, 98.6, 107.8, 164.7], "iao_charge": 0.61, "iao_charge_in_the_clean_stack": 0.9}, {"atom": "In24", "bonds_angstrom": {"O128": 2.095, "P32": 2.542, "P29": 2.55, "P15": 2.615}, "bond_angles_degrees": [100.8, 101.1, 109.3, 111.1, 113.5, 121.5], "iao_charge": 0.54, "iao_charge_in_the_clean_stack": 0.31}, {"atom": "In6", "bonds_angstrom": {"O117": 2.189, "O126": 2.428, "P13": 2.685, "In3": 3.006}, "bond_angles_degrees": [94.5, 96.7, 103.6, 105.8, 115.8, 141.3], "iao_charge": 0.56, "iao_charge_in_the_clean_stack": 0.84}, {"atom": "In17", "bonds_angstrom": {"O128": 2.082, "P30": 2.529, "P25": 2.545, "P9": 2.581}, "bond_angles_degrees": [98.5, 103.2, 107.6, 109.6, 117.3, 121.5], "iao_charge": 0.56, "iao_charge_in_the_clean_stack": 0.34}, {"atom": "In1", "bonds_angstrom": {"O119": 2.083, "O251": 2.172, "P9": 2.598, "P16": 2.633}, "bond_angles_degrees": [82.2, 94.3, 101.1, 103.4, 104.1, 159.4], "iao_charge": 0.92, "iao_charge_in_the_clean_stack": 0.93}, {"atom": "O121", "bonds_angstrom": {"Al258": 1.767, "Al197": 1.787, "In2": 2.43}, "bond_angles_degrees": [93.3, 108.9, 126.0], "iao_charge": -0.88, "iao_charge_in_the_clean_stack": -0.89}, {"atom": "O123", "bonds_angstrom": {"Al225": 1.741, "Al140": 1.749}, "bond_angles_degrees": [116.7], "iao_charge": -0.92, "iao_charge_in_the_clean_stack": -0.87}, {"atom": "In8", "bonds_angstrom": {"O120": 2.061, "O175": 2.075, "P16": 2.487, "P15": 2.517}, "bond_angles_degrees": [75.8, 103.3, 109.6, 111.7, 113.8, 128.7], "iao_charge": 0.76, "iao_charge_in_the_clean_stack": 0.82}], "distances_across_the_defect_angstrom": {"In3–In6": 3.01, "In3–In24": 3.55, "In3–In17": 3.68, "In24–In17": 3.84, "In24–In6": 4.05, "In6–In17": 4.17}, "new_bonds_angstrom": {"In2–O121": 2.43, "In3–In6": 3.01, "In3–O118": 2.17, "In8–O175": 2.07, "In17–O128": 2.08, "In24–O128": 2.09, "Al220–O228": 1.97}, "broken_bonds_angstrom": {"In1–O121": 2.65, "In3–O123": 2.66, "In8–O128": 5.23, "O128–Al140": 5.89, "O175–Al221": 2.99}, "largest_move_of_a_host_atom_angstrom": {"within 5 Å": 4.41, "beyond": 1.21}, "hirshfeld_spins": {"In6": 0.12, "P11": 0.06, "In4": 0.06}, "hyperfine_couplings_MHz": [{"atom": "In3", "isotope": "In-115", "isotropic": 5155.4, "principal_values": [5118.9, 5123.6, 5223.8]}, {"atom": "In6", "isotope": "In-115", "isotropic": 3489.3, "principal_values": [3471.6, 3489.6, 3506.8]}, {"atom": "P11", "isotope": "P-31", "isotropic": 750.8, "principal_values": [726.4, 753.1, 772.9]}, {"atom": "In4", "isotope": "In-115", "isotropic": 630.6, "principal_values": [615.3, 621.7, 654.6]}], "localised_orbitals": [{"eV": 0.05, "spin": "up", "filling": 1.0, "share_on_the_near_atoms": 0.71, "largest_shares": {"In6": 0.17, "O128": 0.11, "P13": 0.09}}, {"eV": 0.18, "spin": "down", "filling": 1.0, "share_on_the_near_atoms": 0.77, "largest_shares": {"In6": 0.2, "In3": 0.14, "O128": 0.11, "P13": 0.09}}, {"eV": 1.54, "spin": "up", "filling": 1.0, "share_on_the_near_atoms": 0.66, "largest_shares": {"In3": 0.22, "P11": 0.07, "In4": 0.06}}, {"eV": 2.18, "spin": "down", "filling": 0.0, "share_on_the_near_atoms": 0.48, "largest_shares": {"In3": 0.15, "In6": 0.09, "P11": 0.05, "In4": 0.05}}], "included_correction_for_periodic_images_eV": -0.09, "near_atoms_angstrom": {"O128": [0.37, 0.04, 0.96], "In3": [1.02, 0.82, -1.06], "In6": [-1.1, -1.27, -1.47], "In24": [-1.18, 1.25, 1.69], "In17": [1.52, -1.49, 1.77], "O118": [2.44, -0.6, -1.89], "P15": [-2.77, 2.57, 0.09], "O117": [-2.62, -0.34, -2.73], "O126": [0.38, -2.84, -2.58], "P11": [2.85, 2.65, 0.04], "Al197": [1.74, -1.72, -3.07], "P13": [-2.78, -2.86, -0.09], "O123": [0.69, 2.17, -3.32], "P29": [-2.86, -0.12, 3.03], "P9": [2.87, -3.1, 0.29], "P32": [0.14, 2.9, 3.11], "In7": [-3.9, 0.92, -1.63], "P30": [0.04, -3.04, 3.11], "P25": [3.17, -0.06, 3.07], "In2": [4.28, -1.75, -1.29], "In8": [-1.55, 4.54, -0.89], "Al225": [1.41, 1.15, -4.54], "Al140": [-0.52, 3.31, -3.87], "In1": [1.83, -4.61, -1.55], "O121": [3.1, -2.87, -3.1], "O175": [-1.45, 4.44, -2.96], "P16": [0.26, -5.9], "O251": [1.15, -5.26, -3.51], "O120": [-2.91, -5.86, -1.53], "Al258": [4.22, -3.13, -4.44], "O119": [3.3, 5.77, -1.89]}}, "change of HSE06's formation energy in a cell of twice the area, eV": -0.03, "higher_forms_without_the_electronic_search": {"r²SCAN": [{"eV_higher": 0.34, "net_spin_moment_mu_B": 1, "new_bonds_angstrom": {"In2–O121": 2.29, "In5–H122": 1.99, "In6–In17": 3.09, "In6–O128": 2.25, "In8–O175": 2.09, "In24–O128": 2.16, "O132–Al244": 2.08, "O165–Al213": 2.0, "Al218–O254": 2.0, "Al220–O228": 1.95}, "broken_bonds_angstrom": {"In1–O121": 2.9, "In8–O128": 4.02, "O128–Al140": 4.22, "O132–Al152": 2.6, "O175–Al221": 2.98}}, {"eV_higher": 0.66, "net_spin_moment_mu_B": 1, "new_bonds_angstrom": {"In6–O165": 2.18, "In17–In24": 3.2}}, {"eV_higher": 0.73, "net_spin_moment_mu_B": 1, "new_bonds_angstrom": {"In6–O165": 2.16, "In17–In24": 3.17, "Al220–O228": 2.18}}, {"eV_higher": 1.24, "net_spin_moment_mu_B": 1, "new_bonds_angstrom": {"In3–In24": 3.17}}]}}, {"charge": "−1", "formation_energy_eV": {"HSE06": 3.83, "HISS": 4.45, "r²SCAN": 3.53}, "in_HSE06": {"net_spin_moment_mu_B": 0, "atoms": [{"atom": "In3", "bonds_angstrom": {"O123": 2.117, "O128": 2.198, "P11": 2.822, "In24": 3.013}, "bond_angles_degrees": [67.5, 88.5, 104.0, 108.8, 124.0, 147.5], "iao_charge": 0.64, "iao_charge_in_the_clean_stack": 0.9}, {"atom": "In24", "bonds_angstrom": {"P32": 2.655, "P29": 2.795, "P15": 2.846, "In3": 3.013, "In17": 3.02}, "iao_charge": 0.11, "iao_charge_in_the_clean_stack": 0.31}, {"atom": "In6", "bonds_angstrom": {"O117": 2.134, "O126": 2.137, "O165": 2.189, "P13": 2.522}, "bond_angles_degrees": [77.3, 91.0, 107.8, 118.0, 121.4, 137.4], "iao_charge": 1.05, "iao_charge_in_the_clean_stack": 0.84}, {"atom": "In17", "bonds_angstrom": {"P30": 2.581, "P25": 2.623, "P9": 2.66, "In24": 3.02}, "bond_angles_degrees": [96.7, 100.5, 100.6, 106.6, 106.7, 141.8], "iao_charge": 0.18, "iao_charge_in_the_clean_stack": 0.34}], "distances_across_the_defect_angstrom": {"In3–In24": 3.01, "In24–In17": 3.02, "In3–In17": 4.33, "In3–In6": 4.85, "In24–In6": 4.91, "In6–In17": 5.07}, "new_bonds_angstrom": {"In3–In24": 3.01, "In6–O165": 2.19, "In17–In24": 3.02}, "largest_move_of_a_host_atom_angstrom": {"within 5 Å": 1.08, "beyond": 0.32}, "localised_orbitals": [{"eV": 1.05, "spin": "both", "filling": 1.0, "share_on_the_near_atoms": 0.73, "largest_shares": {"In3": 0.21, "In17": 0.14, "In24": 0.09, "P11": 0.06}}], "included_correction_for_periodic_images_eV": 0.08, "near_atoms_angstrom": {"In24": [-0.64, 1.06, 1.21], "In17": [1.3, -1.23, 1.59], "In3": [0.68, 1.86, -1.38], "O118": [2.39, -0.51, -2.05], "In6": [-1.84, -2.18, -2.28], "O117": [-2.59, -0.24, -2.75], "O126": [0.19, -2.72, -2.68], "P15": [-2.73, 2.68, 0.18], "Al197": [1.68, -1.68, -3.11], "P29": [-2.65, 0.07, 2.88], "P11": [2.91, 2.73, 0.12], "P13": [-2.83, -2.87, -0.06], "O123": [0.56, 1.94, -3.49], "P9": [2.92, -2.84, 0.24], "P32": [0.19, 2.86, 2.97], "O128": [-0.24, 3.72, -2.09], "P30": [-2.93, 3.15], "In7": [-3.85, 1.18, -1.65], "P25": [3.15, -0.05, 3.03], "O165": [-2.35, -2.36, -4.4]}}, "change of HSE06's formation energy in a cell of twice the area, eV": -0.1, "higher_forms_without_the_electronic_search": {"HSE06": [{"eV_higher": 0.06, "net_spin_moment_mu_B": 0, "new_bonds_angstrom": {"In3–In6": 3.1, "In17–In24": 3.17}}, {"eV_higher": 0.12, "net_spin_moment_mu_B": 0, "new_bonds_angstrom": {"In1–O126": 2.46, "In3–In6": 3.04, "In8–O175": 2.09, "In17–O128": 2.05, "In24–O128": 2.07, "Al220–O228": 1.97}, "broken_bonds_angstrom": {"In3–O123": 2.65, "In8–O128": 5.18, "O128–Al140": 5.99, "O175–Al221": 2.99}}], "r²SCAN": [{"eV_higher": 0.23, "net_spin_moment_mu_B": 0, "new_bonds_angstrom": {"In2–O121": 2.26, "In3–In24": 2.93, "In5–H122": 2.08, "In6–O165": 2.21, "In17–In24": 3.05}, "broken_bonds_angstrom": {"In1–O121": 3.21, "In2–O118": 3.23}}, {"eV_higher": 0.27, "net_spin_moment_mu_B": 0, "new_bonds_angstrom": {"In3–In24": 3.05, "In6–In17": 3.17}, "broken_bonds_angstrom": {"In3–O118": 3.15}}]}}, {"charge": "−2", "formation_energy_eV": {"HSE06": 5.55, "HISS": 6.49, "r²SCAN": 4.89}, "in_HSE06": {"net_spin_moment_mu_B": 1, "atoms": [{"atom": "In3", "bonds_angstrom": {"O123": 2.106, "O128": 2.233, "P11": 2.861, "In6": 3.164}, "bond_angles_degrees": [66.2, 97.1, 100.1, 114.7, 117.6, 138.4], "iao_charge": 0.65, "iao_charge_in_the_clean_stack": 0.9}, {"atom": "In24", "bonds_angstrom": {"P32": 2.616, "P29": 2.637, "P15": 2.748, "In17": 3.129}, "bond_angles_degrees": [90.9, 98.8, 100.7, 103.8, 104.8, 150.8], "iao_charge": 0.15, "iao_charge_in_the_clean_stack": 0.31}, {"atom": "In6", "bonds_angstrom": {"O117": 2.196, "O126": 2.37, "P13": 2.769, "In3": 3.164}, "bond_angles_degrees": [93.8, 94.3, 102.4, 104.1, 115.1, 145.7], "iao_charge": 0.53, "iao_charge_in_the_clean_stack": 0.84}, {"atom": "In17", "bonds_angstrom": {"P30": 2.587, "P25": 2.62, "P9": 2.687, "In24": 3.129}, "bond_angles_degrees": [96.9, 99.4, 99.7, 100.7, 107.0, 148.7], "iao_charge": 0.2, "iao_charge_in_the_clean_stack": 0.34}], "distances_across_the_defect_angstrom": {"In24–In17": 3.13, "In3–In6": 3.16, "In3–In24": 3.51, "In24–In6": 3.8, "In6–In17": 3.83, "In3–In17": 4.14}, "new_bonds_angstrom": {"In3–In6": 3.16, "In17–In24": 3.13}, "largest_move_of_a_host_atom_angstrom": {"within 5 Å": 0.64, "beyond": 0.23}, "hirshfeld_spins": {"In3": 0.21, "In6": 0.14, "P13": 0.06, "In4": 0.06}, "hyperfine_couplings_MHz": [{"atom": "In3", "isotope": "In-115", "isotropic": 4155.9, "principal_values": [4116.6, 4127.9, 4223.2]}, {"atom": "In6", "isotope": "In-115", "isotropic": 3107.6, "principal_values": [3079.8, 3099.4, 3143.5]}, {"atom": "In4", "isotope": "In-115", "isotropic": 644.8, "principal_values": [629.6, 635.4, 669.3]}, {"atom": "P11", "isotope": "P-31", "isotropic": 598.9, "principal_values": [577.3, 600.7, 618.8]}], "localised_orbitals": [{"eV": 0.62, "spin": "up", "filling": 1.0, "share_on_the_near_atoms": 0.75, "largest_shares": {"In6": 0.12, "In24": 0.12, "In3": 0.08}}, {"eV": 0.69, "spin": "down", "filling": 1.0, "share_on_the_near_atoms": 0.76, "largest_shares": {"In6": 0.14, "In17": 0.12, "In24": 0.12, "In3": 0.09}}, {"eV": 1.45, "spin": "up", "filling": 1.0, "share_on_the_near_atoms": 0.67, "largest_shares": {"In3": 0.18, "In6": 0.14, "P13": 0.07, "P11": 0.06}}, {"eV": 2.08, "spin": "down", "filling": 0.0, "share_on_the_near_atoms": 0.53, "largest_shares": {"In3": 0.14, "In6": 0.1, "P13": 0.05, "P11": 0.04}}, {"eV": 2.57, "spin": "up", "filling": 0.0, "share_on_the_near_atoms": 0.36, "largest_shares": {"In24": 0.09, "In17": 0.08, "P15": 0.04, "In101": 0.04}}, {"eV": 2.61, "spin": "down", "filling": 0.0, "share_on_the_near_atoms": 0.36, "largest_shares": {"In24": 0.09, "In17": 0.08, "P15": 0.04, "P9": 0.03}}], "included_correction_for_periodic_images_eV": 0.17, "near_atoms_angstrom": {"In24": [-0.9, 1.1, 1.57], "In6": [-0.99, -1.12, -1.51], "In3": [0.75, 1.51, -1.5], "In17": [1.24, -1.18, 1.61], "O118": [2.5, -0.49, -2.11], "O117": [-2.58, -0.24, -2.74], "O126": [0.37, -2.72, -2.61], "P15": [-2.74, 2.64, 0.23], "P13": [-2.72, -2.72, -0.05], "P11": [2.8, 2.73, 0.09], "O128": [-0.37, 3.38, -1.97], "Al197": [1.8, -1.7, -3.15], "P9": [2.88, -2.81, 0.24], "P29": [-2.8, 0.01, 3.03], "O123": [0.71, 1.99, -3.55], "P30": [0.08, -2.9, 3.14], "P32": [0.14, 2.96, 3.09], "In7": [-3.83, 1.12, -1.67], "P25": [3.1, 0.0, 3.04]}}, "change of HSE06's formation energy in a cell of twice the area, eV": 0.05, "higher_forms_without_the_electronic_search": {"r²SCAN": [{"eV_higher": 0.21, "net_spin_moment_mu_B": 1, "new_bonds_angstrom": {"In3–In24": 3.03}, "broken_bonds_angstrom": {"In3–O118": 3.1}}]}}, {"charge": "−3", "formation_energy_eV": {"HSE06": 7.31, "HISS": 8.53, "r²SCAN": 6.37}, "in_HSE06": {"net_spin_moment_mu_B": 0, "atoms": [{"atom": "In3", "bonds_angstrom": {"O123": 2.129, "O128": 2.192, "P11": 2.855, "In24": 3.045}, "bond_angles_degrees": [67.5, 87.2, 101.4, 105.0, 119.8, 152.6], "iao_charge_in_the_clean_stack": 0.9}, {"atom": "In24", "bonds_angstrom": {"P32": 2.645, "P29": 2.79, "P15": 2.801, "In3": 3.045, "In17": 3.084}, "iao_charge": 0.11, "iao_charge_in_the_clean_stack": 0.31}, {"atom": "In6", "bonds_angstrom": {"O117": 2.285, "O126": 2.483, "P13": 2.788}, "bond_angles_degrees": [92.8, 102.5, 113.3], "iao_charge": 0.45, "iao_charge_in_the_clean_stack": 0.84}, {"atom": "In17", "bonds_angstrom": {"P30": 2.606, "P9": 2.672, "P25": 2.682, "In24": 3.084}, "bond_angles_degrees": [95.0, 96.7, 100.0, 103.2, 106.1, 148.0], "iao_charge": 0.17, "iao_charge_in_the_clean_stack": 0.34}], "distances_across_the_defect_angstrom": {"In3–In24": 3.04, "In24–In17": 3.08, "In3–In6": 3.34, "In24–In6": 3.6, "In6–In17": 3.63, "In3–In17": 4.19}, "new_bonds_angstrom": {"In3–In24": 3.04, "In17–In24": 3.08}, "largest_move_of_a_host_atom_angstrom": {"within 5 Å": 0.82, "beyond": 0.34}, "localised_orbitals": [{"eV": 1.12, "spin": "both", "filling": 1.0, "share_on_the_near_atoms": 0.76, "largest_shares": {"In6": 0.16, "In17": 0.12, "In24": 0.1, "In3": 0.08}}, {"eV": 1.49, "spin": "both", "filling": 1.0, "share_on_the_near_atoms": 0.72, "largest_shares": {"In3": 0.15, "In6": 0.14, "P13": 0.07, "In24": 0.06}}], "included_correction_for_periodic_images_eV": 0.4, "near_atoms_angstrom": {"In24": [-0.7, 1.2, 1.32], "In6": [-0.96, -1.14, -1.41], "In17": [1.21, -1.21, 1.5], "In3": [0.62, 1.79, -1.36], "O118": [2.57, -0.55, -2.11], "O117": [-2.6, -0.23, -2.72], "O126": [0.43, -2.82, -2.6], "P15": [-2.77, 2.71, 0.19], "P13": [-2.78, -2.75, -0.02], "P29": [-2.69, 0.1, 2.93], "P11": [2.85, 2.79, 0.12], "Al197": [1.82, -1.74, -3.12], "O123": [0.6, 1.96, -3.48], "P9": [2.92, -2.85], "O128": [-0.31, 3.65, -2.05], "P30": [0.1, -2.9, 3.15], "P32": [0.16, 2.98, 3.08], "P25": [3.08, -0.02, 3.0], "In7": [-3.83, 1.13, -1.66]}}, "change of HSE06's formation energy in a cell of twice the area, eV": 0.05}], "to_add_to_HSE06's_formation_energies_eV": {"with P from InP that is in equilibrium with the element In": -0.67}, "charges_tried_and_not_held": {"r²SCAN": {"−4": "an electron lay in the stack's own empty states, wholly or in part"}}, "agreement_of_the_functionals": {"formation_energies_of_one_sign": "6 of 7"}, "run_times": ["r²SCAN relaxation in our DFT code, 56 runs (261 to 262 atoms): 101 to 2,318 s each on 16 vCPUs (AMD EPYC, AMD EPYC 9755, Intel Xeon, Intel Xeon 6975P-C).", "search of the defect's forms with the learned potential PET-MAD, 2 runs (261 atoms): 334 to 405 s each on 16 vCPUs (AMD EPYC).", "r²SCAN single point with a search for lower states in our DFT code, 4 runs (261 to 262 atoms): 168 to 577 s each on 16 vCPUs (AMD EPYC, AMD EPYC 9755, Intel Xeon).", "r²SCAN rough single points on the proposed forms in our DFT code, 8 runs (261 atoms): 140 to 455 s each on 16 vCPUs (AMD EPYC, Intel Xeon, Intel Xeon 6975P-C).", "r²SCAN relaxation in our DFT code, 37 runs (261 to 262 atoms): 12 to 30 s each on one H100.", "relaxations with a learned potential, and not DFT, 14 runs (261 atoms): 4 to 21 s each on one shared H100.", "r²SCAN single point with a search for lower states in our DFT code, 9 runs (261 atoms): 14 to 28 s each on one H100.", "HSE06 relaxation in our DFT code (262 atoms): 233 s on 32 vCPUs (AMD EPYC).", "HSE06 single point with a search for lower states in our DFT code (262 atoms): 54 s on one H200.", "HSE06 relaxation in our DFT code, 19 runs (261 to 523 atoms): 19 to 134 s each on one H100.", "HSE06 single point with a search for lower states in our DFT code, 16 runs (261 atoms): 44 to 72 s each on one H100.", "HISS single point with a search for lower states in our DFT code, 6 runs (261 atoms): 61 to 107 s each on one H100.", "HISS single point with a search for lower states in our DFT code (262 atoms): 61 s on one H200.", "HISS single point with a search for lower states in our DFT code (261 atoms): 797 s on 32 vCPUs (AMD EPYC).", "TASK single point with a search for lower states in our DFT code, 7 runs (261 atoms): 14 to 19 s each on one H100.", "TASK single point with a search for lower states in our DFT code (262 atoms): 163 s on 16 vCPUs (AMD EPYC).", "HSE06 relaxation in our DFT code (524 atoms): 54 s on one H200."]}